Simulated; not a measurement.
{"formula": "B", "space_group": "Pnnm", "property": "point defect", "of": {"defect": "C on B's site", "site": ["B", "4g", 0.1479, 0.2292, 0]}, "method": {"name": "r²SCAN supercell at one k-point, searched from several starting structures in PBEsol, corrected for its size, and set against HSE06's band edges", "program": "VASP 6.6.1, with our DFT code for the band edges and the permittivity, and pydefect 0.10.1 for the correction", "known_error": "Twenty donors' levels were 0.15 eV from measured ones on average, but the seven deeper than 0.1 eV were 0.4 off and the worst 1.4; formation energies were 0.5 eV off for Schottky and Frenkel pairs, nearly all in halides, and a like calculation of neutral oxygen vacancies was 0.8 eV off."}, "notes": ["Charges from +1 to −1 were calculated, in a supercell of 112 atoms whose images lie 10.1 Å apart. There, at one mean-value k-point, away from Γ, VASP relaxed ten defect structures with PBEsol, and then, with r²SCAN, the best at each charge that the defect held. A relaxation stops, often at its first step in the second functional, once it is predicted to gain under 4 meV more in the first or 8 meV in the second, and that gain is counted. One that runs out of steps may have up to 50 meV left. The size correction (after Kumagai and Oba) uses a static permittivity of 9 to 21 by axis. Of three sites it is on the one that is lowest at a charge of +1, by 0.02 and 0.65 eV in PBEsol. Its other charges were started only there, and on another site its levels may differ. Of the five sites that B has, only three were calculated.", "Only the nearest neighbours are listed, so longer bonds may be left out.", "The remaining notes are on the crystal's structure and ground state.", "A real form can lie above another if it is made at high pressure or temperature. DFT can also misrank two forms, as r²SCAN puts rutile above anatase, and hcp Co above bcc.", "The gap in r²SCAN is typically 20 to 30% too narrow, by our tests."], "caution": "Some of these results are doubtful; see the notes after them.", "values": {"host_band_gap_eV": 2.21, "stable_charges": [1, 0], "further_charges_may_be_stable": true, "transition_levels": [{"charges": "+1/0", "above_valence_band_eV": 2.17, "below_conduction_band_eV": 0.04, "kind": "shallow donor"}], "formation_energy_with_fermi_level_at_valence_band_top_eV": {"+1": 0.61, "0": 2.78}, "formation_energy_with_fermi_level_in_mid_gap_eV": 1.72, "growth_for_these_energies": {"favours_the_defect": "most", "chemical_potentials_from_elements_at_0_K_eV": {"C": -0.69, "B": 0.0}, "in_equilibrium_with": ["the phases into which the crystal would decompose, in its place", "solid B₁₃C₂ from the Materials Project"]}}, "measured": ["Measured on B (beta-rhombohedral, R-3m): defect level below the conduction band 0.32 eV (single crystal, for C, donor)."], "structure": {"cell": {"a": 5.032, "b": 5.6, "c": 6.935}, "sites": [["B", "4g", 0.1479, 0.2292, 0], ["B", "4g", 0.3302, 0.9807, 0], ["B", "4g", 0.3357, 0.4924, 0], ["B", "8h", 0.1531, 0.4072, 0.2081], ["B", "8h", 0.1606, 0.7192, 0.1253]], "relaxed_in": "r²SCAN", "starting_structure": "a calculated one from the Materials Project"}, "ground_state": {"method": "r²SCAN", "program": "our DFT code", "energy_above_hull_meV_per_atom": 29, "magnetic_order": "none"}, "notes_on_the_results": {"notes": ["Aligned by the mean electrostatic potential, HSE06's valence-band top lies 0.44 eV below r²SCAN's, and its conduction-band bottom 0.16 eV above r²SCAN's, whose gap is 1.61 eV with the supercell's settings. Unless it is said below, a deep level stays put while those edges move, so its depth changes by that edge's shift.", "The level (+1/0) is shallow: no deeper state of its electron was found by a search that began in PBEsol, and a hydrogen-like model with a calculated band mass of 0.51 free-electron masses binds it by roughly 0.043 eV.", "At a charge of +1, it has 6 B at 1.62 to 1.77 Å, where B had 6 B at 1.67 to 1.80 Å.", "These energies put the crystal 29 meV per atom above its competing phases of other formulas, which is within the functional's error, so it is taken as level with them, which narrows the chemical potentials' range or fixes them.", "At a charge of −1 the extra electrons spread widely from each of the search's usual starting structures that settled in PBEsol, whose conduction band lies too low. So four distorted starting structures were relaxed again at a k-point where that band lies 0.44 eV higher. The lowest structure that kept those electrons localised wasn't the best at that charge back at the usual k-point. A DX centre isn't ruled out.", "With the Fermi level at the valence-band top, the formation energy is 5.05 eV at a charge of −1. By these runs that charge is never stable, and in a larger cell the defect may not keep it.", "The remaining notes are on the crystal's structure and ground state.", "Another structure of this formula, a measured one (COD 9017847) in space group R-3m, lies 29 meV per atom below the crystal."]}, "run_times": {"this_property": ["Our DFT code, r²SCAN single point (28 atoms, 48 k-points): 5 s on 4 vCPUs (AMD EPYC).", "Our DFT code, HSE06 single point with band energies (28 atoms, 54 k-points, bands at 7 k-points): 84 s on 16 vCPUs (AMD EPYC).", "Our DFT code, r²SCAN single point with band energies (28 atoms, 108 k-points, bands at 4 k-points): 21 s on 4 vCPUs (AMD EPYC 7R43).", "Our DFT code, r²SCAN DFPT Γ-point phonons, permittivity and Born charges with their ground state (28 atoms, 72 k-points, further k-points of its own for the field's response): 5 s on one H100 GPU.", "pydefect, finite-size charge corrections, 11 runs: 2 to 3 s each on 4 vCPUs, summing to 24 s.", "Its runs, timed or not, include those on the perfect crystal, and any on an element, but not those behind its hull of competing phases."]}}